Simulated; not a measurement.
{"formula": "La2Cu4AlSn3", "space_group": "P-4m2", "property": "Bader charges", "method": {"name": "r²SCAN, with Bader's analysis of the density", "program": "our DFT code", "known_error": "In our tests on over 100 crystals, our DFT code's and VASP's mean charges of an element differed by 0.01 e in the median, and by about 0.3 e at most, in perchlorates, where our DFT code's match a calculation with all the electrons."}, "notes": ["Sites are numbered by element in the order of the structure's list, and are given only where an element's atoms differ by 0.05 e or more.", "A Bader charge is not an oxidation state: in a salt it's usually smaller, and in an alloy it also counts how the atoms share the space.", "Our own script averages the atoms' charges, and gives any maximum of the density on a bond between two like atoms of a non-metal or metalloid to those atoms.", "Electrons between the atoms, as in an electride, count as an atom's unless the density has a maximum there.", "The values leave out spin–orbit coupling."], "values": {"mean_charges_e": {"La": 1.5, "Cu": -0.64, "Al": 0.78, "Sn": -0.4}, "charges_of_unlike_sites_e": {"Cu1": -0.35, "Cu2": -0.34, "Cu3": -0.94, "Sn1": -0.34, "Sn2": -0.43}, "mean_basin_volumes_Å3": {"La": 23.0, "Cu": 17.9, "Al": 14.7, "Sn": 24.7}}, "structure": {"cell": {"a": 4.4, "c": 10.667}, "sites": [["La", "2g", 0, 0.5, 0.246], ["Cu", "1a", 0, 0, 0], ["Cu", "1b", 0.5, 0.5, 0], ["Cu", "2g", 0, 0.5, 0.6281], ["Al", "1c", 0.5, 0.5, 0.5], ["Sn", "1d", 0, 0, 0.5], ["Sn", "2g", 0, 0.5, 0.8698]], "relaxed_in": "r²SCAN", "starting_structure": "a calculated one from the Alexandria database"}, "ground_state": {"method": "r²SCAN", "program": "our DFT code", "energy_above_hull_meV_per_atom": 13, "magnetic_order": "none"}, "run_times": {"this_property": ["Our DFT code, r²SCAN single point with Bader charges (10 atoms, 432 k-points): 57 s on 4 vCPUs (AMD EPYC)."]}}